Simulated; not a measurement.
{"material": "Au(001) on Ta-ended Ta₂B(001) (CuAl₂ structure)", "family": "metal films on borides", "design": {"metal": "Au(001)", "substrate": "Ta2B(001):Ta"}, "interface": "Au(001) on Ta-ended Ta₂B(001) (CuAl₂ structure)", "metal_structure": "fcc", "model": "A clean film on a clean face, at 0 K. It is strained to a common cell with at least six of its atoms to a layer, and never to a smaller one or a multiple of that, even where the two lattices match, so it usually meets the face at many different sites. The work of adhesion is the work to part them, or twice the metal's surface energy if that is less. The contact angle follows from it by the Young–Dupré equation.", "method": "r²SCAN+rVV10 with PAW at 450 eV, in the DFT code. The learned potential PET-MAD searched for the face's reconstruction and the film's placing, and DFT relaxed the lowest that it found, with the ceramic's lower half held and the film's outer layers rigid. There is no dipole correction. Each material's crystal and surface energy, and an insulator's band edges, were calculated once beforehand, and aren't among this design's timed runs.", "check_against_measurements": {"summary": "The work of adhesion was compared with published wetting, mostly read at second hand (Samsonov 1973, Passerone 2006 and 2007, and others). Nearly all is of liquid drops, whose works were divided by 0.78, the median ratio of the liquids' measured tensions to the calculated surface energies. On 18 pairs, changes were 1.21 J/m² off, against 1.36 for predicting none. All 18 were calculated to wet fully, though 13 were measured at over 90°, perhaps on oxidised faces. Each value is then twice the metal's surface energy, whatever the substrate. With one disputed pair, Cu on TiB₂, the method is no better than predicting no change. The height is unchecked. Those pairs are all on TiB₂, ZrB₂ and HfB₂, so the other borides are unchecked, as are films of Sb, Bi and compounds.", "properties": {"work of adhesion": {"bar": "missed, with an error in a change of 1.21 J/m² where at most 0.45 was allowed, and 55% of signs right where 80% were needed", "least_change_taken_as_resolved": "1.3 J/m²"}}}, "warnings": ["This face's ending names its highest atoms, or an ionic crystal's highest cation, which needn't make up its whole outer plane."], "caution": "Some of these results are doubtful; see the notes after them.", "work_of_adhesion_J_per_m2": 2.79, "work_to_part_J_per_m2": 4.37, "work_to_part_before_sides_relax_J_per_m2": 4.69, "work_to_part_by_PET_MAD_J_per_m2": 3.79, "given_back_as_sides_relax_J_per_m2": {"film": 0.25, "ceramic": 0.07}, "contact_angle_degrees": 0, "metal_surface_energy_J_per_m2": 1.39, "ceramic_surface_energy_mean_of_both_faces_J_per_m2": 3.34, "first_layer_above_highest_ceramic_atom_angstrom": 2.14, "first_layer_to_nearest_ceramic_atom": {"Au–Ta": {"least_angstrom": 2.7, "mean_angstrom": 2.79, "film_atoms": 16, "film_atoms_near_the_least": 16, "near_means_within_angstrom": 0.35}, "Au–B": {"least_angstrom": 3.2, "mean_angstrom": 3.86, "film_atoms": 16, "film_atoms_near_the_least": 8, "near_means_within_angstrom": 0.35}}, "in_the_top_angstrom_of_a_cell_of_the_bare_face": "4 Ta", "area_angstrom2": 133.4, "film_principal_strains": [0.0601, -0.0643], "angle_as_laid_between_film_shortest_in_plane_bond_and_face_shortest_repeat_degrees": 0.0, "k_mesh": [5, 1, 1], "crystals": ["Ta₂B is indexed in I4/mcm, with a = 5.775 Å, c = 4.853 Å, as DFT relaxed it. It started from the Crystallography Open Database's entry 1511330, which PET-MAD relaxed first."], "structure_relaxed_by_PET_MAD": {"cell_angstrom": [[5.775, 0.0, 0.0], [0.0, 23.101, 0.0], [0.0, 0.0, 27.615]], "elements": ["Ta", "Ta", "Ta", "Ta", "Ta", "Ta", "Ta", "Ta", "Ta", "Ta", "Ta", "Ta", "Ta", "Ta", "Ta", "Ta", "B", "B", "B", "B", "B", "B", "B", "B", "Ta", "Ta", "Ta", "Ta", "Ta", "Ta", "Ta", "Ta", "Ta", "Ta", "Ta", "Ta", "Ta", "Ta", "Ta", "Ta", "B", "B", "B", "B", "B", "B", "B", "B", "Ta", "Ta", "Ta", "Ta", "Ta", "Ta", "Ta", "Ta", "Ta", "Ta", "Ta", "Ta", "Ta", "Ta", "Ta", "Ta", "B", "B", "B", "B", "B", "B", "B", "B", "Ta", "Ta", "Ta", "Ta", "Ta", "Ta", "Ta", "Ta", "Ta", "Ta", "Ta", "Ta", "Ta", "Ta", "Ta", "Ta", "B", "B", "B", "B", "B", "B", "B", "B", "Au", "Au", "Au", "Au", "Au", "Au", "Au", "Au", "Au", "Au", "Au", "Au", "Au", "Au", "Au", "Au", "Au", "Au", "Au", "Au", "Au", "Au", "Au", "Au", "Au", "Au", "Au", "Au", "Au", "Au", "Au", "Au", "Au", "Au", "Au", "Au", "Au", "Au", "Au", "Au", "Au", "Au", "Au", "Au", "Au", "Au", "Au", "Au", "Au", "Au", "Au", "Au", "Au", "Au", "Au", "Au", "Au", "Au", "Au", "Au", "Au", "Au", "Au", "Au"], "positions_angstrom": [[4.812, 21.232, 13.458], [4.773, 3.89, 13.454], [4.73, 9.655, 13.443], [4.754, 15.458, 13.442], [1.031, 19.207, 13.433], [1.027, 1.893, 13.444], [0.981, 7.656, 13.449], [0.963, 13.419, 13.447], [1.92, 22.102, 13.461], [1.89, 4.766, 13.454], [1.85, 10.532, 13.426], [1.884, 16.331, 13.42], [3.927, 18.337, 13.418], [3.922, 1.015, 13.443], [3.877, 6.781, 13.464], [3.863, 12.552, 13.463], [2.908, 20.219, 12.175], [2.897, 2.889, 12.162], [2.87, 8.656, 12.159], [2.876, 14.433, 12.187], [0.02, 23.107, 12.181], [-0.005, 5.772, 12.192], [-0.022, 11.542, 12.177], [0.006, 17.326, 12.137], [1.937, 18.292, 11.016], [1.936, 0.962, 11.022], [1.916, 6.731, 11.027], [1.911, 12.512, 11.027], [4.826, 19.264, 11.011], [4.824, 1.927, 11.019], [4.802, 7.692, 11.028], [4.798, 13.47, 11.03], [3.866, 22.141, 11.028], [3.852, 4.815, 11.026], [3.836, 10.587, 11.02], [3.847, 16.358, 11.018], [0.98, 21.184, 11.031], [0.965, 3.854, 11.026], [0.944, 9.62, 11.016], [0.957, 15.389, 11.019], [0.009, -0.0, 9.869], [-0.001, 5.773, 9.863], [-0.008, 11.548, 9.871], [0.004, 17.324, 9.892], [2.895, 20.218, 9.871], [2.892, 2.888, 9.883], [2.88, 8.658, 9.885], [2.883, 14.432, 9.866], [4.812, 21.176, 8.572], [4.812, 3.85, 8.572], [4.812, 9.626, 8.572], [4.812, 15.401, 8.572], [0.963, 19.25, 8.572], [0.963, 1.925, 8.572], [0.963, 7.7, 8.572], [0.963, 13.475, 8.572], [1.925, 22.138, 8.572], [1.925, 4.812, 8.572], [1.925, 10.588, 8.572], [1.925, 16.363, 8.572], [3.85, 18.288, 8.572], [3.85, 0.963, 8.572], [3.85, 6.738, 8.572], [3.85, 12.513, 8.572], [2.888, 20.214, 7.351], [2.888, 2.888, 7.351], [2.888, 8.663, 7.351], [2.888, 14.438, 7.351], [5.775, -0.0, 7.35], [5.775, 5.775, 7.35], [5.775, 11.55, 7.35], [5.775, 17.325, 7.35], [1.92, 18.293, 6.147], [1.92, 0.968, 6.147], [1.92, 6.743, 6.147], [1.92, 12.518, 6.147], [4.807, 19.246, 6.148], [4.807, 1.92, 6.148], [4.807, 7.695, 6.148], [4.807, 13.47, 6.148], [3.855, 22.133, 6.148], [3.855, 4.808, 6.148], [3.855, 10.583, 6.148], [3.855, 16.358, 6.148], [0.967, 21.18, 6.148], [0.967, 3.854, 6.148], [0.967, 9.63, 6.148], [0.967, 15.405, 6.148], [5.775, 23.1, 5.5], [5.775, 5.774, 5.5], [5.775, 11.55, 5.5], [5.775, 17.325, 5.5], [2.887, 20.213, 5.5], [2.887, 2.888, 5.5], [2.887, 8.663, 5.5], [2.887, 14.438, 5.5], [5.685, 11.472, 15.392], [8.531, 11.53, 15.806], [8.519, 14.438, 15.387], [5.84, 17.313, 15.367], [5.959, 20.284, 15.812], [5.87, 23.142, 15.395], [5.835, 26.01, 15.84], [5.77, 28.852, 15.393], [5.641, 31.681, 15.83], [5.577, 14.324, 15.788], [2.969, 17.32, 15.764], [3.015, 20.201, 15.379], [8.796, 23.093, 15.827], [8.704, 25.979, 15.394], [8.652, 28.862, 15.846], [8.565, 31.752, 15.394], [3.977, 10.037, 17.853], [6.869, 10.048, 17.863], [6.623, 12.88, 17.88], [5.944, 15.944, 17.944], [4.949, 18.711, 17.813], [4.755, 21.717, 17.872], [4.578, 24.558, 17.889], [4.364, 27.431, 17.878], [4.166, 30.293, 17.916], [9.52, 12.988, 17.877], [8.815, 15.772, 17.982], [7.848, 18.845, 17.846], [7.64, 21.676, 17.887], [7.47, 24.578, 17.861], [7.255, 27.422, 17.906], [7.057, 30.266, 17.873], [4.944, 11.533, 20.065], [7.832, 11.533, 20.065], [7.471, 14.421, 20.065], [7.11, 17.309, 20.065], [6.749, 20.196, 20.065], [6.388, 23.084, 20.065], [6.027, 25.971, 20.065], [5.666, 28.859, 20.065], [5.305, 31.747, 20.065], [4.583, 14.421, 20.065], [4.222, 17.309, 20.065], [3.861, 20.196, 20.065], [9.275, 23.084, 20.065], [8.914, 25.971, 20.065], [8.554, 28.859, 20.065], [8.193, 31.747, 20.065], [3.681, 10.09, 22.115], [6.568, 10.09, 22.115], [6.207, 12.977, 22.115], [5.846, 15.865, 22.115], [5.485, 18.752, 22.115], [5.124, 21.64, 22.115], [4.764, 24.528, 22.115], [4.402, 27.415, 22.115], [4.042, 30.303, 22.115], [9.095, 12.977, 22.115], [8.734, 15.865, 22.115], [8.373, 18.752, 22.115], [8.012, 21.64, 22.115], [7.651, 24.528, 22.115], [7.29, 27.415, 22.115], [6.929, 30.303, 22.115]]}, "structure_relaxed_by_DFT": {"cell_angstrom": [[5.775, 0.0, 0.0], [0.0, 23.101, 0.0], [0.0, 0.0, 27.615]], "elements": ["Ta", "Ta", "Ta", "Ta", "Ta", "Ta", "Ta", "Ta", "Ta", "Ta", "Ta", "Ta", "Ta", "Ta", "Ta", "Ta", "B", "B", "B", "B", "B", "B", "B", "B", "Ta", "Ta", "Ta", "Ta", "Ta", "Ta", "Ta", "Ta", "Ta", "Ta", "Ta", "Ta", "Ta", "Ta", "Ta", "Ta", "B", "B", "B", "B", "B", "B", "B", "B", "Ta", "Ta", "Ta", "Ta", "Ta", "Ta", "Ta", "Ta", "Ta", "Ta", "Ta", "Ta", "Ta", "Ta", "Ta", "Ta", "B", "B", "B", "B", "B", "B", "B", "B", "Ta", "Ta", "Ta", "Ta", "Ta", "Ta", "Ta", "Ta", "Ta", "Ta", "Ta", "Ta", "Ta", "Ta", "Ta", "Ta", "B", "B", "B", "B", "B", "B", "B", "B", "Au", "Au", "Au", "Au", "Au", "Au", "Au", "Au", "Au", "Au", "Au", "Au", "Au", "Au", "Au", "Au", "Au", "Au", "Au", "Au", "Au", "Au", "Au", "Au", "Au", "Au", "Au", "Au", "Au", "Au", "Au", "Au", "Au", "Au", "Au", "Au", "Au", "Au", "Au", "Au", "Au", "Au", "Au", "Au", "Au", "Au", "Au", "Au", "Au", "Au", "Au", "Au", "Au", "Au", "Au", "Au", "Au", "Au", "Au", "Au", "Au", "Au", "Au", "Au"], "positions_angstrom": [[4.822, 21.236, 13.399], [4.779, 3.887, 13.392], [4.734, 9.646, 13.38], [4.749, 15.457, 13.398], [1.035, 19.209, 13.386], [1.026, 1.898, 13.384], [0.977, 7.652, 13.393], [0.958, 13.413, 13.398], [1.92, 22.095, 13.414], [1.889, 4.763, 13.403], [1.851, 10.535, 13.369], [1.886, 16.332, 13.363], [3.922, 18.334, 13.354], [3.919, 1.012, 13.383], [3.872, 6.784, 13.412], [3.861, 12.559, 13.416], [2.908, 20.22, 12.166], [2.897, 2.89, 12.152], [2.868, 8.655, 12.15], [2.875, 14.433, 12.176], [0.022, 23.107, 12.166], [-0.006, 5.771, 12.178], [-0.023, 11.542, 12.163], [0.006, 17.326, 12.126], [1.945, 18.284, 10.975], [1.946, 0.954, 10.979], [1.926, 6.723, 10.984], [1.921, 12.503, 10.986], [4.835, 19.27, 10.97], [4.833, 1.935, 10.976], [4.813, 7.699, 10.985], [4.808, 13.478, 10.99], [3.855, 22.15, 10.985], [3.841, 4.823, 10.983], [3.825, 10.596, 10.978], [3.838, 16.366, 10.977], [0.97, 21.175, 10.989], [0.955, 3.846, 10.983], [0.936, 9.611, 10.973], [0.948, 15.381, 10.978], [0.008, 0.0, 9.832], [-0.002, 5.774, 9.824], [-0.008, 11.55, 9.835], [0.003, 17.324, 9.856], [2.894, 20.218, 9.831], [2.891, 2.889, 9.843], [2.88, 8.659, 9.845], [2.883, 14.434, 9.827], [4.812, 21.176, 8.572], [4.812, 3.85, 8.572], [4.812, 9.626, 8.572], [4.812, 15.401, 8.572], [0.963, 19.25, 8.572], [0.963, 1.925, 8.572], [0.963, 7.7, 8.572], [0.963, 13.475, 8.572], [1.925, 22.138, 8.572], [1.925, 4.812, 8.572], [1.925, 10.588, 8.572], [1.925, 16.363, 8.572], [3.85, 18.288, 8.572], [3.85, 0.963, 8.572], [3.85, 6.738, 8.572], [3.85, 12.513, 8.572], [2.888, 20.214, 7.351], [2.888, 2.888, 7.351], [2.888, 8.663, 7.351], [2.888, 14.438, 7.351], [5.775, -0.0, 7.35], [5.775, 5.775, 7.35], [5.775, 11.55, 7.35], [5.775, 17.325, 7.35], [1.92, 18.293, 6.147], [1.92, 0.968, 6.147], [1.92, 6.743, 6.147], [1.92, 12.518, 6.147], [4.807, 19.246, 6.148], [4.807, 1.92, 6.148], [4.807, 7.695, 6.148], [4.807, 13.47, 6.148], [3.855, 22.133, 6.148], [3.855, 4.808, 6.148], [3.855, 10.583, 6.148], [3.855, 16.358, 6.148], [0.967, 21.18, 6.148], [0.967, 3.854, 6.148], [0.967, 9.63, 6.148], [0.967, 15.405, 6.148], [5.775, 23.1, 5.5], [5.775, 5.774, 5.5], [5.775, 11.55, 5.5], [5.775, 17.325, 5.5], [2.887, 20.213, 5.5], [2.887, 2.888, 5.5], [2.887, 8.663, 5.5], [2.887, 14.438, 5.5], [5.654, 11.428, 15.376], [8.497, 11.543, 15.726], [8.464, 14.447, 15.377], [5.846, 17.321, 15.339], [6.019, 20.343, 15.728], [5.889, 23.182, 15.381], [5.853, 26.032, 15.756], [5.756, 28.848, 15.384], [5.61, 31.656, 15.748], [5.515, 14.271, 15.711], [2.974, 17.318, 15.667], [3.074, 20.195, 15.366], [8.814, 23.086, 15.746], [8.723, 25.976, 15.376], [8.636, 28.869, 15.77], [8.537, 31.764, 15.376], [3.946, 10.036, 17.754], [6.842, 10.029, 17.77], [6.547, 12.852, 17.804], [5.886, 15.919, 17.845], [5.034, 18.742, 17.721], [4.805, 21.74, 17.786], [4.589, 24.574, 17.794], [4.367, 27.437, 17.777], [4.149, 30.293, 17.829], [9.441, 12.998, 17.799], [8.758, 15.804, 17.894], [7.932, 18.852, 17.763], [7.692, 21.679, 17.807], [7.481, 24.578, 17.758], [7.26, 27.417, 17.821], [7.041, 30.257, 17.778], [4.944, 11.534, 19.915], [7.832, 11.534, 19.915], [7.471, 14.421, 19.915], [7.11, 17.309, 19.915], [6.749, 20.196, 19.915], [6.388, 23.084, 19.915], [6.027, 25.972, 19.915], [5.666, 28.859, 19.915], [5.305, 31.747, 19.915], [4.584, 14.421, 19.915], [4.222, 17.309, 19.915], [3.862, 20.196, 19.915], [9.276, 23.084, 19.915], [8.915, 25.972, 19.915], [8.554, 28.859, 19.915], [8.193, 31.747, 19.915], [3.681, 10.09, 21.965], [6.569, 10.09, 21.965], [6.208, 12.977, 21.965], [5.847, 15.865, 21.965], [5.486, 18.752, 21.965], [5.125, 21.64, 21.965], [4.764, 24.528, 21.965], [4.403, 27.415, 21.965], [4.042, 30.303, 21.965], [9.095, 12.977, 21.965], [8.734, 15.865, 21.965], [8.373, 18.752, 21.965], [8.012, 21.64, 21.965], [7.652, 24.528, 21.965], [7.29, 27.415, 21.965], [6.93, 30.303, 21.965]]}, "work_of_adhesion_is_capped": "The calculated work to part is larger than the metal's own work of cohesion, so the work of adhesion is the latter. The work to part is the interface's, and a margin of under about 0.1 J/m² doesn't settle which would break first.", "notes_on_the_results": {"warnings": ["The first layer's atoms have moved sideways against one another by 0.7 Å in rms, so that layer has turned or rearranged under the rest of the film, and the results are for that structure. In PET-MAD this placing takes 3.79 J/m² to part, against a median of 3.79 for all 16."]}, "run_times": ["search of a film's placings with PET-MAD (160 atoms): 156 s on 16 vCPUs (AMD EPYC).", "r²SCAN+rVV10 relaxation of a slab, 5 runs (64 to 160 atoms): 53 to 1,399 s each on 16 vCPUs (AMD EPYC, Intel Xeon)."]}